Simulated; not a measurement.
{"formula": "MgInGaSe4", "space_group": "I-4", "property": "dielectric response", "method": {"name": "r²SCAN perturbation theory for the field, and r²SCAN+rVV10 finite displacements for the vibrations, at 0 K", "program": "dft", "known_error": "In our tests against measurements, in r²SCAN, electronic permittivities of main-group and closed-shell compounds were typically 4% too high (65 crystals), and static ones under 20 were 4% off (85, mostly measured at room temperature)."}, "notes": ["The indices and the reflectance, at normal incidence, hold well below the gap and above the vibrations, and the polarisability is by Clausius and Mossotti's relation. A single permittivity is a mean over directions, and the single index and the reflectance follow from the mean electronic permittivity. The principal indices are listed lowest first, and the birefringence is their spread.", "Tensors have x along a and y in the plane of a and b, and a Born tensor is that of the atom at its site's listed position, with a row for each direction of the field.", "The listed frequencies are harmonic, at Γ and transverse, with each degenerate set given once. Stability away from Γ wasn't calculated.", "The static permittivity is for a cell that keeps its shape, so it leaves out any part from a piezoelectric strain.", "The remaining notes are on the crystal's structure and ground state.", "The gap in r²SCAN+rVV10 is typically 20 to 30% too narrow, by our tests."], "structure": {"cell": {"a": 5.708, "c": 11.333}, "sites": [["Mg", "2a", 0, 0, 0], ["In", "2c", 0, 0.5, 0.25], ["Ga", "2b", 0, 0, 0.5], ["Se", "8g", 0.2142, 0.2604, 0.629]], "relaxed_in": "r²SCAN+rVV10", "starting_structure": "a calculated one, made by putting other elements into a structure from the Materials Project or the Crystallography Open Database and relaxing it with the learned potential PET-OMat"}, "values": {"static_permittivity": 8.96, "electronic_permittivity": 6.07, "ionic_permittivity": 2.9, "refractive_index": 2.46, "principal_refractive_indices": [2.449, 2.449, 2.493], "birefringence": 0.044, "reflectance_below_the_gap": 0.179, "electronic_polarisability_Å3_per_formula_unit": 27.7, "static_permittivity_tensor": [[8.6, 0, 0], [0, 8.6, 0], [0, 0, 9.69]], "electronic_permittivity_tensor": [[6.0, 0, 0], [0, 6.0, 0], [0, 0, 6.21]], "born_charges_e": [{"site": "Mg", "mean": 1.98, "tensor": [[2.12, -0.42, 0], [0.42, 2.12, 0], [0, 0, 1.68]]}, {"site": "In", "mean": 2.76, "tensor": [[2.6, -0.38, 0], [0.38, 2.6, 0], [0, 0, 3.09]]}, {"site": "Ga", "mean": 2.57, "tensor": [[2.46, 0.71, 0], [-0.71, 2.46, 0], [0, 0, 2.79]]}, {"site": "Se", "mean": -1.83, "tensor": [[-1.96, -0.32, -0.55], [-0.37, -1.63, 0.3], [-0.46, 0.16, -1.89]]}], "infrared_active_frequencies_cm-1": [74, 97, 98, 105, 201, 211, 235, 249, 274, 290], "permittivity_that_each_adds": [0.02, 0.11, 0.38, 0.12, 0.28, 0.65, 0.4, 0.14, 0.56, 0.24], "other_optical_frequencies_cm-1": [132, 177, 197], "highest_polar_longitudinal_frequency_cm-1": 311}, "ground_state": {"method": "r²SCAN+rVV10", "program": "dft", "energy_above_hull_meV_per_atom": 6, "magnetic_order": "none"}, "notes_on_the_results": {"notes": ["Of the 2.90 that the ions add to the mean permittivity, 0.65 comes from the vibration at 211 cm⁻¹ (kinetic energy 57% Se and 42% In), 0.56 from that at 274 cm⁻¹ (83% Mg and 15% Se) and 0.40 from that at 235 cm⁻¹ (56% Ga and 42% Se). The lowest vibration that adds 0.1 or more is at 97 cm⁻¹ (65% Se, 19% Ga and 13% In), and adds 0.11. The polar vibrations' mean frequency, weighted by what each adds and taken over inverse squares, is 166 cm⁻¹.", "The lowest optical vibration's kinetic energy is 60% Se and 22% In, and the highest one's 76% Mg and 16% Se."]}, "run_times": {"this_property": ["r²SCAN+rVV10 finite-difference Γ-point phonons with their ground state (7 atoms, 75 k-points): 31 s on 16 vCPUs (AMD EPYC).", "r²SCAN DFPT permittivity and Born charges with their ground state (7 atoms, 75 k-points, 7×7×7 k-mesh for the density and further k-points of its own for the field's response): 30 s on 16 vCPUs (AMD EPYC).", "Together these used 16 vCPU-minutes."]}}